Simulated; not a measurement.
{"formula": "Ag2HgGeS4", "space_group": "Pc", "property": "point defect", "of": {"defect": "Ag vacancy", "site": ["Ag", "2a", 0.2283, 0.317, 0.7537]}, "method": {"name": "HSE06 supercell at one k-point, with the atoms held where r²SCAN left them after a search in PBEsol, and corrected for its size", "program": "VASP 6.6.1, with our DFT code for the band gap and the permittivities, and pydefect 0.10.1 for the correction", "known_error": "This sort of defect wasn't checked systematically, but donors' levels deeper than 0.1 eV were 0.3 eV from measured ones on average, and anion vacancies' 0.5 eV."}, "notes": ["Charges from +1 to −1 were calculated, in a supercell of 48 atoms whose images lie 9.6 Å apart. There, at one mean-value k-point, away from Γ, VASP relaxed nine defect structures with PBEsol, and then, with r²SCAN, the best at each charge that the defect held. A relaxation stops, often at its first step in the second functional, once it is predicted to gain under 4 meV more in the first or 8 meV in the second, and that gain is counted. One that runs out of steps may have up to 50 meV left. The size correction (after Kumagai and Oba) uses a static permittivity of 12.0 to 13.4 by axis. Of two sites it is on the one that is lowest at a charge of −1, by 0.01 eV in PBEsol. Its other charges were started only there, and on another site its levels may differ.", "Only the nearest neighbours are listed, so longer bonds may be left out.", "The remaining notes are on the crystal's structure and ground state.", "r²SCAN puts Cu's and Ag's filled d levels too high, so such a compound's gap is typically 0.6 to 1.1 eV too narrow, and can close."], "values": {"host_band_gap_eV": 1.54, "stable_charges": [1, -1], "transition_levels": [{"charges": "+1/-1", "above_valence_band_eV": 0.16, "below_conduction_band_eV": 1.38}]}, "structure": {"cell": {"a": 6.661, "b": 6.928, "c": 10.405, "beta": 129.46}, "sites": [["Ag", "2a", 0, 0.1512, 0], ["Ag", "2a", 0.2283, 0.317, 0.7537], ["Hg", "2a", 0.7211, 0.3116, 0.2383], ["Ge", "2a", 0.491, 0.1822, 0.4975], ["S", "2a", 0.1596, 0.1835, 0.5001], ["S", "2a", 0.3676, 0.3322, 0.267], ["S", "2a", 0.6081, 0.1179, 0.9922], ["S", "2a", 0.8278, 0.3295, 0.7285]], "relaxed_in": "r²SCAN", "starting_structure": "a calculated one from the Materials Project"}, "ground_state": {"method": "r²SCAN", "program": "our DFT code", "energy_above_hull_meV_per_atom": 0, "magnetic_order": "none"}, "notes_on_the_results": {"notes": ["VASP then ran HSE06 on two of the defect's structures and on the perfect cell, with the atoms held. Those are the states that were stable in r²SCAN or might become so, and the hybrid hasn't tested any other charge. The valence-band top is the perfect cell's highest level, moved by r²SCAN's step from its k-point to the true top, and the gap of 1.5 eV is HSE06's by our DFT code. These values leave out spin–orbit coupling, which narrows the ground state's gap by 0.02 eV.", "As the Fermi level rises through the gap, the defect's charge goes from +1 to −1. (+1/−1) lies 0.16 eV above the valence-band top and 1.38 eV below the conduction-band bottom. It takes more than one electron at once (negative U), and there the charge 0 lies 0.10 eV higher by a hydrogen-like estimate.", "Counting from the valence-band top, the study from r²SCAN's energies, in the same gap, has (+1/−1) at 0.12 eV.", "At a charge of −1, its 4 nearest S (at first 2.51 to 2.57 Å away) move about 0.2 Å inwards. At a charge of +1, one S atom nearby moves 1.1 Å, and then has 1 S at 2.07 Å and 1 Ge at 2.42 Å, while one other S atom moves 0.9 Å."]}, "run_times": {"this_property": ["Our DFT code, HSE06 single point with band energies (16 atoms, 54 k-points, bands at 1 k-point): 2.2 min on 32 vCPUs (AMD EPYC).", "Our DFT code, r²SCAN single point with band energies (16 atoms, 54 k-points, bands at 4 k-points): 20 s on 4 vCPUs (AMD EPYC 9R45).", "Our DFT code, r²SCAN DFPT Γ-point phonons, permittivity and Born charges with their ground state (16 atoms, 72 k-points, 294-point k-mesh for the density and further k-points of its own for the field's response): 9.4 min on 16 vCPUs (Intel Xeon).", "pydefect, finite-size charge corrections, 10 runs: 2 s each on 4 vCPUs (AMD EPYC), summing to 20 s.", "Its runs, timed or not, include those on the perfect crystal, and the semilocal search for the defect's structures."]}}